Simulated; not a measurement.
{"film": "amorphous In–Ge oxide (In:Ge = 5:1)", "defect": "one added H", "series": "Added H atoms in amorphous In–Ge oxide (In:Ge = 5:1), from site to site", "method": "Plane-wave PAW DFT in our DFT code, at the one k-point (¼, ¼, ¼) and at the film's own fixed lattice. r²SCAN found the structures, with the middle of a smooth cutoff at 330 eV in the searches and then at 540 eV. HSE06, DD-PBE0 and HISS are single points at those structures, at 510 eV. DD-PBE0 has 1/ε∞ = 0.26 of exact exchange, by the film's calculated ε∞, and HISS is a double range-separated hybrid. An even number of electrons was relaxed without spin, and then tested for a lower magnetic state in r²SCAN, but in the hybrids only at saddles with a narrow gap. \"HSE06, relaxed\" is no single point, but has each structure converged again in HSE06. At each charge DFT relaxed starting structures about the site, and for a full shell that stayed there a learned potential proposed more. The lowest form at the site was taken, which needn't be the lowest in the cell. Where hops were searched, it then settled, step by step, into any lower minimum that it reaches with its electrons kept, either over less than 0.2 eV or, if that minimum is no hop away, by a way no higher than its lowest hop. Values are for the settled form unless they say otherwise. H was searched throughout one sphere, of radius 3.5 Å about an O, so its forms lie at different places. At +1 it's a hydroxyl. At −1 it was searched as H⁻ on metal, and separately as a hydroxyl beside two electrons that metals trap within 4.2 Å of the H, and a level takes the lower of those in each method unless it says otherwise. That second search mostly began by drawing two metals together as the O between them made way, or by making room for a lone pair on any Sn, Sb or Ge. It had no learned potential, hops or settling, so how fast its form arises is unknown, and charge 0 wasn't started from it. A formation energy has the Fermi level at the conduction edge, counts O from ½O₂ and H from ½H₂ at rest, and has Kumagai and Oba's correction for a charge's images. A level (q/q′) is the Fermi level at which those charges tie. Levels are counted from the same method's conduction edge in the perfect cell, with its atoms at rest, so a negative one is in the gap and a positive one in the band. That edge is at Γ, from a 2×2×2 mesh. Electrons that spread over more than a quarter of the atoms are the band's, and give no value. Atoms' shares and charges, lengths and harmonic wavenumbers are r²SCAN's. A free energy adds the ideal gas and three modes for each atom that comes or goes, and no other change in the film's vibrations or edges. To see whether the glass itself had relaxed, each full shell's form was undone, with any missing O put back in the best of up to 25 holes. A form one hop away wasn't, and may include such a gain. It's the end of one of the lowest few hops, and others may end lower. A metal counts as bonded to O and to H within 2.65 and 2.45 Å for In and 2.35 and 2.1 Å for Ge. A bond to O is broken or made if it passes that by 0.15 Å on both sides. Coordinates are in Å from the O, the vacant site, the H or the middle of two H.", "film's_making": "The film is modelled by 6 cubic and periodic cells of 155 atoms, with no surface and no hydrogen of their own. They're fully oxidised (In at +3, Ge at +4), so no cation dopes them, and they have no carriers. A learned potential cooled each from a melt, at 30 K/ps from 1,900 to 700 K, at no pressure. Its cations began mixed at random, and cells so small can't show whether they would separate. 1 more of this film's cells was dropped for beginning to crystallise. r²SCAN relaxed the cells to zero pressure, though a cube keeps a shear stress, mostly of 1 to 2 GPa, and aged them: it put a vacancy (neutral, and +2) or a proton at each O, or a hydride beside each metal atom, relaxed, undid that and relaxed again, and kept forms that were over 0.04 eV lower with no O–O or metal–metal bond. A wider search can still find lower ones. A sputtered or ALD film isn't made so, and its structure may differ.", "known_errors": "A random sample of defects was repeated, across some tens of amorphous oxides of In or Sn with various other cations. At the same structures, 34 r²SCAN levels differed in VASP by 0.03 eV, and 70 formation energies by 0.05 (root mean squares; 2 and 4% of the gap). From each method's conduction edge, 136 levels lay on average 0.53 eV higher in r²SCAN than in the RPA with G₀W₀'s edge, and 0.38 higher in HSE06 (20 and 14% of G₀W₀'s gap). DD-PBE0's and HISS's differed from the RPA's by 2 and 4% of it (root mean squares), though their gaps are 19 and 23% wider. None of those was a one-electron level, or that of a hydroxyl's own search. At 16 sites in ten oxides with other cations than In, Ga and Zn, about 50% more starts were added to r²SCAN's search for a hydroxyl at −1. Fourteen kept their energy within 0.05 eV. One came out 0.09 eV higher, and one 0.74 lower, which lowers its level by about a third of r²SCAN's gap. The following tests are of the same methods in amorphous In–Ga–Zn oxides. At 34 sites r²SCAN's search was repeated with twice the effort and another seed. Of their 60 forms, 49 kept their energy within 0.05 eV. Seven came out lower, by up to 0.4 eV (about 30% of r²SCAN's gap), and four higher, by up to 0.75. Forms in five compositions were relaxed again in cells eight times as large, in r²SCAN at the lower cutoff and with no new search. Some bare vacancies then gave their electrons to the band, and fell by 0.4 to 1.5 eV (30% of r²SCAN's gap or more), so the small cell can hold forms that a film wouldn't. They were all three neutral ones whose filled level lay within 0.3 eV of the conduction edge, three of 13 from there to 0.7, and seven of nine at +1 within 0.6, but none of 13 deeper forms. With electrons kept at the defect, 39 levels moved by 0.05 eV (root mean square; 4% of that gap), and 81 formation energies by 0.06, but 20 others, in which more than five atoms move over 0.5 Å, by 0.18 (15%). Those tests were made before the hydroxyl was searched at −1. With about twice the starts its energy stayed within 0.05 eV at 17 of 24 sites, fell at six, by up to 0.3 eV (about 25% of r²SCAN's gap), and rose at one, by 0.4. A site then also starts from the whole cell's other minima, which lowered about one in eight, by a median of 0.3 eV and up to 1.2. Others may be missed by as much. In cells eight times as large, 20 forms with two electrons trapped beside one H were relaxed again too. Five of the nine whose filled level lay over r²SCAN's conduction edge or within 0.3 eV of it gave them to the band, but none of 11 deeper ones. With their electrons kept, their levels moved by 0.05 eV (root mean square; 3% of r²SCAN's gap). With the hydroxyl, 13 r²SCAN levels differed in VASP by 0.02 eV (2% of the gap), and 11 lay on average 0.57 eV over the RPA's, HSE06's 0.36 over, DD-PBE0's 0.04 under and HISS's 0.06 over (19, 12, 1 and 2% of G₀W₀'s gap). The correction for images puts its whole charge at the H, which by a model of two point charges lowers its level by about 0.02 eV.", "lab_check": "Nothing that this method gives for defects in this film has been checked against measurements. Against six measured amorphous oxides with Sn or Mg, HSE06's gaps were on average 31% too narrow, and HISS's and DD-PBE0's 12 and 15% off (root mean squares). What follows is of the same method in oxides of In, Ga and Zn alone. We found no measured thermodynamic level or formation energy of this defect in an amorphous film, so those and their trends with composition are unchecked. r²SCAN and HSE06 make H a shallow donor in crystalline ZnO, In₂O₃ and β-Ga₂O₃, as H or muonium is observed to be, while DD-PBE0 and HISS put its (+1/−1) level 0.3 eV under β-Ga₂O₃'s conduction edge. In dense amorphous InGaZnO₄ each method makes the lowest H⁺ stabler than the lowest H⁻ up to the conduction edge, in all eight cells, and in HSE06 no neutral atom was stable at any of 58 sites, as measured carriers and muons imply. A hydroxyl beside two trapped electrons, which was searched after that check, is stabler than the cell's lowest H⁺ at the edge in one of them in DD-PBE0 and HISS, and in none in r²SCAN or HSE06. With no bar set, H⁻'s filled level there (at the 50 or so sites where it stood out from the valence band) was on average 27% shallower in HSE06 than a measured state that grows with H but may be OH's, and 3 to 6% deeper in HISS and DD-PBE0. Five of hydrogen's harmonic wavenumbers in crystalline ZnO and In₂O₃ were 5.3% from measured ones in r²SCAN (root mean square, with the stretches' anharmonicity taken out), which just misses our bar of 5%. HSE06's gap of amorphous InGaZnO₄ is 21% under measured ones, and DD-PBE0's and HISS's are 8 to 9% over.", "cell": {"atoms": "In50 Ge10 O95", "side_Å": 12.72, "film's_density_g/cm³": 6.45}, "site": "cell 2, site 77, an O that was chosen at random, apart from its cell's others", "cell's_gap_eV": {"r²SCAN": 1.2, "HSE06": 2.17, "DD-PBE0": 2.95, "HISS": 3.1, "HSE06, relaxed": 2.23}, "calculated_static_permittivity_in_the_correction": 15.0, "charges": [{"charge": "+1", "starting_structures": "56, of which 16 went to another place or bonding", "hydrogen_is": "a hydroxyl", "hydrogen": [{"nearest_O_Å": 0.993, "next_O_Å": 1.55, "between_those_O_Å": 2.54, "nearest_O's_metals": "In at 2.14 Å (6 O), In at 2.14 Å (6 O), In at 2.42 Å (6 O)", "Bader_charge_e": 0.62}], "from_the_chosen_site_Å": 3.19, "film's_change": {"furthest_move": "O by 0.29 Å"}, "atoms_within_3.5_Å_xyz": "H 0.00 0.00 0.00; O -0.82 0.08 -0.56; O 1.27 0.19 0.87; In -0.03 0.10 -2.55; In -2.36 -0.64 0.74; Ge 2.46 0.79 -0.34; In 0.29 1.92 1.74; O 1.66 1.24 -1.83; O -1.78 1.53 1.53; In -1.87 2.26 -0.53; O 0.34 2.97 -0.03; In 1.93 -1.57 1.98; O -2.00 -2.49 -0.33; O 1.21 -1.68 -2.52; O -1.04 2.21 -2.39; O 3.33 -0.68 -0.68", "H's_wavenumbers_cm⁻¹": [3090, 1242, 943], "formation_energy_eV": {"r²SCAN": -1.53, "HSE06": -1.41, "DD-PBE0": -1.08, "HISS": -1.08, "HSE06, relaxed": -1.38}, "of_which_the_images'_correction_in_r²SCAN_eV": 0.11, "to_add_for_a_free_energy_eV": {"for its H, against 0.05 bar of H₂": {"100 °C": 0.45}}}, {"charge": "0", "searched_without": "any start from the hydroxyl beside trapped electrons, which with one electron may be a form too, and the lowest", "starting_structures": "2, of which 2 gave electrons to the conduction band", "no_form": "r²SCAN found none here, and the hybrids weren't tried."}, {"charge": "−1", "searched_as": "H⁻ on metal", "starting_structures": "45, of which 5 went to another place or bonding and 12 gave electrons to the conduction band", "hydrogen_is": "H on metal", "hydrogen": [{"nearest_O_Å": 2.425, "its_metals": "In at 1.81 Å (4 O), In at 2.09 Å (6 O)", "Bader_charge_e": -0.42}], "from_the_chosen_site_Å": 3.45, "film's_change": {"furthest_move": "O by 1.11 Å", "move_over_0.5_Å": "1 O", "bonds_broken": "2 In–O", "bonds_made": "2 In–O"}, "atoms_within_3.5_Å_xyz": "H 0.00 0.00 0.00; In 0.64 0.59 1.59; In 0.27 -1.41 -1.52; O -0.32 -2.39 0.27; O 1.91 1.57 -0.90; O 0.09 2.54 0.87; O -0.48 0.28 -2.69; O 1.64 -1.18 2.16; In -2.34 -2.12 0.24; Ge 1.05 3.04 -0.50; O -2.26 2.35 -0.59; O -0.66 0.91 3.18; O -3.33 -0.47 -0.53; O -1.82 -2.17 -1.98; O 2.21 -2.57 -0.73", "H's_wavenumbers_cm⁻¹": [1494, 838, 490], "highest_filled_Kohn–Sham_level_with_over_8%_on_H,_where_near_or_over_the_valence_edge_eV": {"r²SCAN": -0.76, "HSE06": -1.56, "DD-PBE0": -2.33, "HISS": -2.35, "HSE06, relaxed": -1.61}, "formation_energy_eV": {"r²SCAN": 1.91, "HSE06": 1.74, "DD-PBE0": 1.38, "HISS": 1.22, "HSE06, relaxed": 1.69}, "of_which_the_images'_correction_in_r²SCAN_eV": 0.1, "to_add_for_a_free_energy_eV": {"for its H, against 0.05 bar of H₂": {"100 °C": 0.29, "250 °C": 0.4}}}, {"charge": "−1", "searched_as": "a hydroxyl beside two trapped electrons", "starting_structures": "93, of which 8 trapped their charge elsewhere in the film, 55 gave electrons to the conduction band and 8 went to another place or bonding", "hydrogen_is": "a hydroxyl", "hydrogen": [{"nearest_O_Å": 1.003, "next_O_Å": 1.53, "between_those_O_Å": 2.53, "nearest_O's_metals": "In at 2.10 Å (5 O), In at 2.18 Å (6 O)", "Bader_charge_e": 0.61}], "trapped_electrons": {"of_the_highest_filled_level": "Ge with 3 O has 22% (and gains 0.90 e), In with 5 O has 9% (and gains 0.23 e)", "closest_of_those_metals": "Ge–In at 2.63 Å, against 3.34 in the perfect film"}, "from_the_chosen_site_Å": 3.15, "film's_change": {"furthest_move": "O by 2.04 Å", "move_over_0.5_Å": "5 O and 1 In", "bonds_broken": "3 In–O and 1 Ge–O", "bonds_made": "2 In–O"}, "atoms_within_3.5_Å_xyz": "H 0.00 0.00 0.00; O 0.74 -0.58 -0.35; O -1.14 0.93 0.43; In 2.46 0.53 0.16; In -1.69 1.27 -1.56; In -0.15 -2.03 -1.72; In -1.38 0.24 2.30; O -1.40 -2.32 0.12; O -1.36 -0.58 -2.64; O 1.94 2.16 -1.25; O -0.42 -1.70 2.75; Ge 1.48 2.01 2.11; Ge -0.59 -2.94 1.51", "H's_wavenumbers_cm⁻¹": [2878, 1264, 1027], "trapped_electrons'_Kohn–Sham_level_eV": {"r²SCAN": -0.26, "HSE06": -0.89, "DD-PBE0": -1.63, "HISS": -1.53, "HSE06, relaxed": -1.01}, "formation_energy_eV": {"r²SCAN": 1.07, "HSE06": 0.82, "DD-PBE0": 0.47, "HISS": 0.32, "HSE06, relaxed": 0.77}, "of_which_the_images'_correction_in_r²SCAN_eV": 0.13, "relaxed_at_+1,_in_r²SCAN_at_the_lower_cutoff": {"over_the_form_given_at_+1_eV": 1.84, "film's_furthest_atom_from_its_first_place_Å": 1.76}}], "level_(+1/−1)_from_the_conduction_edge_eV": {"r²SCAN": 1.3, "HSE06": 1.12, "DD-PBE0": 0.77, "HISS": 0.7, "HSE06, relaxed": 1.08}, "that_level_with_each_form_at_−1_eV": {"searched as H⁻ on metal": {"r²SCAN": 1.72, "HSE06": 1.58, "DD-PBE0": 1.23, "HISS": 1.15, "HSE06, relaxed": 1.53}, "searched as a hydroxyl beside two trapped electrons": {"r²SCAN": 1.3, "HSE06": 1.12, "DD-PBE0": 0.77, "HISS": 0.7, "HSE06, relaxed": 1.08}}, "stable_charge_at_the_conduction_edge,_before_any_hop": {"r²SCAN": "+1", "HSE06": "+1", "DD-PBE0": "+1", "HISS": "+1", "HSE06, relaxed": "+1"}, "those_methods_agree_on_it": true, "notes": ["In the second form at −1, in r²SCAN, the highest filled level lies over the conduction edge or within 0.3 eV of it, so in a larger cell the band may take its electrons.", "In the second form at −1, the film doesn't go back once the defect is undone, but in r²SCAN stays 2.74 eV over where it began."], "note_on_the_runs": "A run of rough relaxations has up to four, with the time of all and the steps of the longest.", "run_times": ["rough r²SCAN relaxations of a search, in our DFT code, 58 runs (155 to 156 atoms): 70 to 2,117 s each on 4 vCPUs (AMD EPYC, Intel Xeon).", "relaxations with a learned potential, and not DFT, 2 runs (156 atoms): 6 to 8 s each on one shared H100.", "r²SCAN relaxation and single point, in our DFT code, 5 runs (155 to 156 atoms): 149 to 346 s each on 8 vCPUs (AMD EPYC, Intel Xeon).", "single points in HSE06, DD-PBE0, HISS, with the search for lower states, in our DFT code, 4 runs (155 to 156 atoms): 37 to 60 s each on one H100.", "HSE06 relaxation and single point, in our DFT code, 4 runs (155 to 156 atoms): 23 to 31 s each on one H100.", "r²SCAN force constants by finite differences, in our DFT code, 3 runs (156 atoms): 147 to 288 s each on 8 vCPUs (AMD EPYC).", "the molecule H₂ in each method, in our DFT code (2 atoms): 46 s on one H200.", "single points in r²SCAN, HSE06, DD-PBE0, HISS, with the search for lower states, in our DFT code (155 atoms): 118 s on one H100.", "single points in HSE06, with the search for lower states, in our DFT code (155 atoms): 48 s on one H100."]}